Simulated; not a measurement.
{"property": "energy of a planar fault", "host": "GaN", "host_structure": "wurtzite", "fault": "inversion domain boundary of the type IDB* on (1 0 -1 0)", "condition": "−2% of biaxial strain", "series": ["The inversion domain boundary of the type IDB* on (1 0 -1 0) in wurtzite GaN, by biaxial strain"], "definition": "The energy is the excess over the perfect crystal, for each unit of the fault's area. The two elements change places across the boundary, and one side is shifted by c/2, so that as built no like atoms bond. The strain lies in the fault's plane, and the crystal is free along the normal.", "method": "r²SCAN, with plane waves and PAW, in a periodic cell of 88 atoms with no vacuum, and two boundaries in its 62 Å. Its structure was searched for in the unstrained neutral crystal. The learned potential PET-MAD relaxed 4 shaken starts, and 4 in cells doubled in the plane. r²SCAN relaxed the ideal structure, the potential's lowest and a shake of the best, with the atoms and the cell's third vector free. No atom was added or removed. The best was then shaken and relaxed again with the biaxial strain, so a quite different form that this favours would be missed. The plane waves faded out smoothly about a cutoff of 510 eV, with Gaussian smearing of 0.01 eV, and energies are taken to zero width. It was relaxed on 9×5×1 k-points, and its energy is on 15×9×1. The DFT code's search for lower electronic states ran on each final structure, and included magnetic ones. HSE06, PBEsol and LDA repeated it as single points on r²SCAN's structures, at 480, 480 and 480 eV. The structures were scaled by 1.000 for PBEsol and 0.991 for LDA, which brings the pure host to that functional's own volume. HSE06 took the coarser mesh, and its energies add r²SCAN's change from that to the finer one. TASK gave band edges alone. There is no spin–orbit coupling, and no vibration or temperature. Neighbours are listed out to 2.37 Å, or to 1.22 times the nearest one's distance if that is more.", "known_errors": "Boundaries of this sort haven't been checked against measurements. Cells half as long again moved 14 faults' energies by 1.2 mJ/m² (0.5%) on average, and at most by 9 (2.5%). A search with about three times the starts changed none of 19 boundaries drawn at random. The effect of strain or of carriers hasn't been checked against measurements.", "fault_energy_mJ_per_m2": {"r2SCAN": 402, "HSE06": 390, "PBEsol": 397, "LDA": 431}, "agreement": "The methods agree on the sign. They span 41, or 10% of their mean size.", "band_edges": {"about": "These are one-electron levels of the repeated cell, with no exciton. Each shift is from the perfect crystal's edge, aligned by the atoms' potentials midway between faults, and a narrowing over the gap means that the bands overlap. r²SCAN looked for the edges at the crystal's valleys and along lines of the plane's zone, and the other functionals took its best k-points, which are in the cell's first two reciprocal vectors. A share is a level's within 4 Å of a fault's middle, where 27% of the atoms lie. A level that the fault binds weakly or repels depends on the faults' spacing. A shift away from the gap comes from the repetition, and a lone fault has none. Against 12 measured falls of an exciton's energy at stacking faults, HSE06's narrowing had a median error of 23% (0.03 eV). It was within 15% for six of seven faults in 4H-SiC and 78% too large for the (4,1) fault, and 31 to 52% too small in GaN, ZnO and GaAs. Other boundaries' levels weren't checked. Cells half as long again moved five narrowings by 0.02 eV (14%) on average, and more than doubled 3C-SiC's, which is polar.", "HSE06": {"perfect_gap_eV": 3.367, "narrowing_eV": -0.011, "last_filled_level": {"shift_eV": -0.006, "share_near_a_fault": 0.17, "k_in_the_plane": [0.0, 0.0]}, "first_empty_level": {"shift_eV": 0.005, "share_near_a_fault": 0.27, "k_in_the_plane": [0.0, 0.0]}}, "r2SCAN": {"perfect_gap_eV": 2.5, "narrowing_eV": -0.01, "last_filled_level": {"shift_eV": -0.005, "share_near_a_fault": 0.18, "k_in_the_plane": [0.0, 0.0]}, "first_empty_level": {"shift_eV": 0.005, "share_near_a_fault": 0.27, "k_in_the_plane": [0.0, 0.0]}}, "TASK": {"perfect_gap_eV": 3.25, "narrowing_eV": -0.014, "last_filled_level": {"shift_eV": -0.005, "share_near_a_fault": 0.18, "k_in_the_plane": [0.0, 0.0]}, "first_empty_level": {"shift_eV": 0.009, "share_near_a_fault": 0.26, "k_in_the_plane": [0.0, 0.0]}}, "agreement_on_the_narrowing": "A method is within 0.01 of zero, so the sign is unsure. They span 0.004, or 34% of their mean size."}, "at_the_fault_r2SCAN": {"energy_for_each_cell_of_the_plane_meV": 398.0, "area_of_that_cell_ang2": 15.85, "on_the_coarser_mesh_mJ_per_m2": 402, "expansion_along_the_normal_ang": 0.055, "nearest_inequivalent_atoms": [{"element": "N", "height_ang": -4.7, "neighbours_ang": "3 Ga at 1.927, 1 Ga at 1.938", "bader_charge_e": -1.68}, {"element": "Ga", "height_ang": -4.69, "neighbours_ang": "3 N at 1.928, 1 N at 1.939", "bader_charge_e": 1.68}, {"element": "Ga", "height_ang": -3.75, "neighbours_ang": "3 N at 1.926, 1 N at 1.942", "bader_charge_e": 1.68}, {"element": "N", "height_ang": -3.73, "neighbours_ang": "3 Ga at 1.927, 1 Ga at 1.945", "bader_charge_e": -1.68}, {"element": "N", "height_ang": -1.91, "neighbours_ang": "2 Ga at 1.912, 1 Ga at 1.925, 1 Ga at 1.942", "bader_charge_e": -1.68}, {"element": "Ga", "height_ang": -1.88, "neighbours_ang": "2 N at 1.910, 1 N at 1.925, 1 N at 1.945", "bader_charge_e": 1.69}, {"element": "Ga", "height_ang": -0.98, "neighbours_ang": "2 N at 1.912, 1 N at 1.942, 1 N at 1.966", "bader_charge_e": 1.68}, {"element": "N", "height_ang": -0.96, "neighbours_ang": "2 Ga at 1.910, 1 Ga at 1.942, 1 Ga at 1.966", "bader_charge_e": -1.69}]}, "perfect_crystal_r2SCAN": {"space_group": "P6_3mc (186)", "unstrained_cell_to_which_the_indices_refer": {"a_ang": 3.184, "b_ang": 3.184, "c_ang": 5.184, "alpha": 90.0, "beta": 90.0, "gamma": 120.0}, "bulk_modulus_at_fixed_shape_and_sites_GPa": 197, "unstrained_gap_eV": 2.37, "stress_xx_yy_zz_GPa_tension_positive": [-7.9, -9.0, 0.0], "atoms": [{"element": "N", "neighbours_ang": "3 Ga at 1.928, 1 Ga at 1.937", "bader_charge_e": -1.68}, {"element": "Ga", "neighbours_ang": "3 N at 1.928, 1 N at 1.937", "bader_charge_e": 1.68}]}, "structure_r2SCAN": {"space_group": "Pnnm (58)", "cell_ang": [[3.12, 0.0, 0.0], [0.0, 5.081, 0.0], [0.0, 0.0, 61.565]], "atoms_ang": ["Ga 0.000 -0.040 0.871", "N 0.000 3.111 0.859", "Ga 1.560 2.500 1.814", "N 1.560 0.571 1.826", "Ga 1.560 -0.040 3.665", "N 1.560 3.111 3.652", "Ga 0.000 2.500 4.607", "N 0.000 0.571 4.620", "Ga 0.000 -0.040 6.459", "N 0.000 3.111 6.445", "Ga 1.560 2.500 7.399", "N 1.560 0.570 7.414", "Ga 1.560 -0.039 9.254", "N 1.560 3.111 9.238", "Ga 0.000 2.496 10.186", "N 0.000 0.570 10.208", "Ga 0.000 -0.038 12.056", "N 0.000 3.118 12.026", "Ga 1.560 2.524 12.957", "N 1.560 0.558 12.983", "N 1.560 2.604 14.898", "Ga 1.560 0.637 14.923", "N 0.000 0.043 15.854", "Ga 0.000 3.199 15.824", "N 0.000 2.592 17.672", "Ga 0.000 0.665 17.694", "N 1.560 0.050 18.642", "Ga 1.560 3.201 18.626", "N 1.560 2.591 20.467", "Ga 1.560 0.662 20.481", "N 0.000 0.050 21.435", "Ga 0.000 3.201 21.422", "N 0.000 2.591 23.260", "Ga 0.000 0.661 23.274", "N 1.560 0.050 24.228", "Ga 1.560 3.202 24.215", "N 1.560 2.591 26.054", "Ga 1.560 0.661 26.067", "N 0.000 0.050 27.022", "Ga 0.000 3.202 27.009", "N 0.000 2.591 28.848", "Ga 0.000 0.661 28.860", "N 1.560 0.050 29.815", "Ga 1.560 3.202 29.803", "N 1.560 2.591 31.641", "Ga 1.560 0.661 31.654", "N 0.000 0.050 32.609", "Ga 0.000 3.202 32.596", "N 0.000 2.591 34.434", "Ga 0.000 0.661 34.447", "N 1.560 0.051 35.402", "Ga 1.560 3.202 35.389", "N 1.560 2.591 37.228", "Ga 1.560 0.661 37.241", "N 0.000 0.051 38.196", "Ga 0.000 3.202 38.181", "N 0.000 2.590 40.020", "Ga 0.000 0.660 40.037", "N 1.560 0.051 40.991", "Ga 1.560 3.205 40.969", "N 1.560 2.583 42.808", "Ga 1.560 0.659 42.839", "N 0.000 0.063 43.765", "Ga 0.000 3.178 43.740", "Ga 0.000 -0.016 45.705", "N 0.000 3.098 45.680", "Ga 1.560 2.502 46.606", "N 1.560 0.578 46.637", "Ga 1.560 -0.044 48.476", "N 1.560 3.110 48.454", "Ga 0.000 2.501 49.408", "N 0.000 0.571 49.425", "Ga 0.000 -0.041 51.264", "N 0.000 3.111 51.249", "Ga 1.560 2.500 52.204", "N 1.560 0.571 52.217", "Ga 1.560 -0.040 54.056", "N 1.560 3.111 54.043", "Ga 0.000 2.500 54.998", "N 0.000 0.571 55.011", "Ga 0.000 -0.040 56.849", "N 0.000 3.111 56.836", "Ga 1.560 2.500 57.791", "N 1.560 0.571 57.804", "Ga 1.560 -0.040 59.642", "N 1.560 3.111 59.630", "Ga 0.000 2.500 60.585", "N 0.000 0.571 60.597"]}, "run_times": ["r²SCAN relaxation of the perfect crystal, in the DFT code (4 atoms): 12 s on 8 vCPUs (AMD EPYC).", "a search of a boundary's structures on the learned potential PET-MAD (88 atoms): 112 s on 16 vCPUs (AMD EPYC).", "r²SCAN relaxation of a fault, with single points of it and of the perfect crystal, in the DFT code, in which at least one calculation stopped for want of memory (88 atoms): 1,019 s on 16 vCPUs (AMD EPYC).", "r²SCAN relaxation of a fault under its strain or carriers, with single points of it and of the perfect crystal, in the DFT code (88 atoms): 1,105 s on 16 vCPUs (AMD EPYC).", "HSE06 single points on r²SCAN's structures, in the DFT code (88 atoms): 1,783 s on 32 vCPUs (Intel Xeon).", "PBEsol search for the perfect crystal's volume, in the DFT code (4 atoms): 4 s on 8 vCPUs (AMD EPYC).", "PBEsol single points on r²SCAN's structures, in the DFT code (88 atoms): 307 s on 32 vCPUs (Intel Xeon).", "PBEsol single points on r²SCAN's structures, in the DFT code (88 atoms): 332 s on 16 vCPUs (AMD EPYC).", "LDA search for the perfect crystal's volume, in the DFT code (4 atoms): 4 s on 8 vCPUs (AMD EPYC).", "LDA single points on r²SCAN's structures, in the DFT code (88 atoms): 68 s on 32 vCPUs (AMD EPYC).", "LDA single points on r²SCAN's structures, in the DFT code (88 atoms): 185 s on 16 vCPUs (Intel Xeon).", "TASK single points on r²SCAN's structures, in the DFT code, 2 runs (88 atoms): 146 to 839 s each on 16 vCPUs (AMD EPYC, Intel Xeon)."]}